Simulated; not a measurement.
{"film": "amorphous In–Ga oxide (In:Ga = 2:1)", "defect": "two H in an oxygen vacancy", "method": "Plane-wave PAW DFT in VASP 6.6.1, with the potentials In_d, Ga_d_GW, Zn, O and H, at 450 eV, in a periodic amorphous cell of about 72 metal atoms, made self-consistent at the one k-point (¼, ¼, ¼). Each run begins with a rough one in PBEsol, which in a charged cell gives a BRMIX warning, as it starts from neutral atoms. Every run is a single point at a structure that r²SCAN relaxed in our DFT code, in a cell that a learned potential had quenched. A defect's structure is a minimum from a search about one site. It needn't be the lowest there, nor its charge the stable one. The cell has one defect for about 100 O, and a uniform background cancels any charge. Its O are matched to the perfect film's by the least movement, which also names any vacant site, and a distance from the defect is from the nearest of that site and its H. r²SCAN and LAK are meta-GGAs, and HSE06 is a screened hybrid. A quadrupole coupling, as NMR sees it, is C_Q = eQV_zz/h, where V_zz is the largest principal value in size of the electric field gradient at the nucleus, with the atoms at rest and no spin. η is that tensor's asymmetry, from 0 to 1, and near 1 the sign of C_Q means little. Q is 2.85783 for ²H, −25.58 for ¹⁷O, 772 for ¹¹⁵In, 107 for ⁷¹Ga and 122 for ⁶⁷Zn, in mb (Pyykkö, Mol. Phys. 116, 1328, 2018), the last good to 8%. The cores are frozen, so their polarisation is left out. The atoms described are any H, any hydroxyl's O, the nearest metal to any H on metal and, where electrons are trapped, the nearby metal or pair of metals whose spheres gain most s electrons in r²SCAN. Beside an H, those must also match the metals that hold the electrons in our DFT code. If that leaves no O or no metal, the most changed one is added, which is that within 4 Å whose 1s level the defect moves most, up or down. In, Ga and Zn count as bonded to O within 2.65, 2.35 and 2.5 Å, and to H within 2.45, 2.2 and 2.25, and H to O within 1.3.", "film's_making": "The film is modelled by 8 cubic, periodic and stoichiometric cells of 180 atoms, with no surface and no hydrogen of their own. A learned potential cooled each from a melt, at 10 K/ps from 1,900 to 700 K, at no pressure. r²SCAN relaxed the cells to zero pressure, though a cube keeps a shear stress of about 1 GPa, and aged them: it put a vacancy (neutral, and +2) or a proton at each O, or a hydride beside each metal atom, relaxed, undid that and relaxed again, and kept any form that was over 0.04 eV lower with no O–O or metal–metal bond. A wider search can still find lower ones. A sputtered or ALD film isn't made so, and its structure may differ.", "known_errors": "Against PySCF's r²SCAN with all electrons in 11 small molecules, the gradients at In, Ga and Zn were on average 10 to 12% too small with the usual potentials, and 2 to 4% with semicore ones, which free the next s and p shells. With either they were about 4% too small at O, and 3% too large at H. In four cells of amorphous InGaZnO₄, semicore potentials raised In's by 10%, Ga's by 9% and Zn's by 4%. No value here is corrected for that. In five defects' cells with the usual potentials, a cutoff of 600 eV or four k-points moved an element's in r²SCAN by under 1% on average. No larger cell was tried, and no second code has repeated a film.", "lab_check": "Against seven measured couplings of Zn, Ga and O in crystalline oxides and hydroxides, r²SCAN's median miss was 20%, which misses our bar of 15%, LAK's 20% and HSE06's 18%. r²SCAN's were 20 to 26% too small at three Ga, 43% at the one Zn, and up to 17% too large at three O. With semicore potentials, which we tried afterwards, its median miss was 18%. We found none at In or H, or in a film.", "series": "Quadrupole couplings: pairs of H in oxygen vacancies in amorphous In–Ga oxide (In:Ga = 2:1)", "cell": {"name": "cell 6, site 78", "atoms_with_no_defect": "In48 Ga24 O108", "side_Å": 13.28, "film's_density_g/cm³": 6.44}, "charge": "0", "hydrogen_is": "two H on metals", "metals_about_the_vacant_site_in_the_perfect_film": "In4", "atoms_within_4_Å_of_the_defect_or_described_below,_by_their_numbers_in_this_cell,_xyz_in_Å": "the vacant site: 0.65 1.02 0.56; H 179: 0.00 0.00 0.00; H 180: 0.95 1.87 1.05; In 24: 1.60 -0.95 -0.29; In 9: -0.63 2.76 0.46; In 15: 2.53 2.42 0.04; In 13: -0.54 0.01 2.14; O 133: 1.02 -1.35 1.84; O 112: 3.33 1.60 1.93; O 115: 0.77 1.44 3.58; O 153: 0.65 3.26 -1.11; O 79: -1.61 -1.12 -1.79; O 130: 2.79 0.64 -1.00; O 108: 0.06 4.30 1.98; O 100: -1.71 1.83 2.15; O 166: -2.11 -1.23 1.55; Ga 49: 2.52 2.07 3.52; Ga 50: -2.01 0.68 -2.08; O 131: -2.26 1.83 -0.66; In 4: -1.98 -2.41 -0.16; O 113: 1.39 -1.84 -2.14; O 97: 2.96 4.41 0.65; O 117: -0.11 -3.32 -0.10; In 5: -0.65 3.11 3.76; O 159: -0.69 1.28 -3.18; O 81: 2.94 3.93 3.52; O 93: 3.22 -1.99 0.70; In 27: -0.43 -2.16 -3.19; O 106: -1.70 4.63 0.07; O 128: 3.27 3.15 -1.90; In 12: 0.98 2.63 -3.09", "nuclei": [{"nucleus": "²H of atom 179", "is": "an H on metal", "neighbours_(and_how_many_O_each_metal_has)": "In at 1.88 Å (4 O), In at 2.21 Å (5 O); nearest O at 2.50 and 2.65 Å", "C_Q_MHz": {"r²SCAN": 0.035, "LAK": 0.036, "HSE06": 0.036}, "η": {"r²SCAN": 0.45, "LAK": 0.44, "HSE06": 0.44}}, {"nucleus": "²H of atom 180", "is": "an H on metal", "neighbours_(and_how_many_O_each_metal_has)": "In at 1.91 Å (5 O), In at 1.95 Å (5 O); nearest O at 2.56 and 2.57 Å", "C_Q_MHz": {"r²SCAN": 0.037, "LAK": 0.039, "HSE06": 0.038}, "η": {"r²SCAN": 0.85, "LAK": 0.84, "HSE06": 0.84}}, {"nucleus": "¹⁷O of atom 100", "is": "the most changed O within 4 Å", "neighbours_(and_how_many_O_each_metal_has)": "In at 2.16 Å (5 O), In at 2.17 Å (5 O), In at 2.21 Å (5 O), In at 2.31 Å (6 O)", "from_the_defect_Å": 2.88, "in_the_perfect_film": "In at 2.14 Å (5 O), In at 2.20 Å (6 O), In at 2.21 Å (6 O), In at 2.29 Å (6 O)", "moved_from_there_Å": 0.07, "in_the_perfect_film_in_r²SCAN": {"C_Q_MHz": -3.12, "η": 0.48}, "C_Q_MHz": {"r²SCAN": -3.1, "LAK": -3.0, "HSE06": -3.24}, "η": {"r²SCAN": 0.69, "LAK": 0.68, "HSE06": 0.67}}, {"nucleus": "¹¹⁵In of atom 24", "is": "the nearest metal to an H on metal", "neighbours": "O at 2.06, 2.11, 2.17 and 2.24 Å; H at 1.88 Å; nearest metal Ga at 3.22 Å", "from_the_defect_Å": 1.88, "in_the_perfect_film": "O at 2.06, 2.08, 2.16, 2.16 and 2.25 Å; nearest metal Ga at 3.15 Å", "moved_from_there_Å": 0.21, "in_the_perfect_film_in_r²SCAN": {"C_Q_MHz": 174, "η": 0.84}, "C_Q_MHz": {"r²SCAN": 144, "LAK": 142, "HSE06": 149}, "η": {"r²SCAN": 0.55, "LAK": 0.55, "HSE06": 0.58}}, {"nucleus": "¹¹⁵In of atom 9", "is": "the nearest metal to an H on metal", "neighbours": "O at 2.08, 2.18, 2.19, 2.21 and 2.27 Å; H at 1.91 Å; nearest metal Ga at 3.11 Å", "from_the_defect_Å": 1.91, "in_the_perfect_film": "O at 2.09, 2.15, 2.16, 2.20, 2.22 and 2.28 Å; nearest metal Ga at 3.13 Å", "moved_from_there_Å": 0.11, "in_the_perfect_film_in_r²SCAN": {"C_Q_MHz": -95, "η": 0.69}, "C_Q_MHz": {"r²SCAN": 141, "LAK": 142, "HSE06": 147}, "η": {"r²SCAN": 0.16, "LAK": 0.15, "HSE06": 0.18}}], "other_atoms_within_4_Å": {"columns": "the atom (and its neighbours), its distance from the defect in Å, C_Q in MHz in the perfect film in r²SCAN, the same here in r²SCAN, LAK and HSE06, and η here in r²SCAN", "rows": ["In 15 (5 O and 1 H, was 6 O) 1.95 -237 229 227 240 0.71", "In 13 (5 O and 1 H, was 6 O) 2.21 123 -173 -172 -182 0.80", "O 133 (In3Ga) 2.50 0.66 -2.29 -2.04 -2.45 0.85", "O 112 (InGa2) 2.56 5.54 5.20 4.89 5.41 0.27", "O 115 (In2Ga2) 2.57 3.50 3.35 3.19 3.50 0.52", "O 153 (In4) 2.59 3.04 2.24 2.07 2.42 0.85", "O 79 (In2Ga) 2.66 4.55 4.92 4.67 5.06 0.61", "O 130 (In2Ga) 2.68 5.19 5.65 5.19 5.93 0.66", "O 108 (In3Ga) 2.75 -2.36 -2.69 -2.54 -2.85 0.53", "O 166 (In2Ga) 2.89 5.33 5.08 4.64 5.39 0.28", "Ga 49 (4 O) 2.93 22.0 21.2 21.4 21.8 0.19", "Ga 50 (4 O) 2.97 10.0 14.0 14.1 14.6 0.41", "O 131 (In2Ga) 2.98 -3.92 4.30 4.01 4.51 0.92", "In 4 (5 O) 3.12 -175 -175 -174 -185 0.94", "O 113 (In3) 3.15 5.94 5.68 5.25 5.95 0.32", "O 97 (In4) 3.26 1.87 2.11 1.90 2.29 0.64", "O 117 (In3) 3.33 5.08 4.20 3.87 4.45 0.17", "In 5 (6 O) 3.38 -94 -94 -93 -99 0.90", "O 159 (In2Ga) 3.50 5.73 5.61 5.20 5.85 0.43", "O 81 (In2Ga2) 3.78 3.41 3.52 3.33 3.62 0.56", "O 93 (InGa2) 3.85 4.36 4.44 4.22 4.61 0.40", "In 27 (5 O) 3.87 -108 -138 -136 -146 0.35", "O 106 (In3Ga) 3.95 -2.25 -2.16 -2.07 -2.23 0.78", "O 128 (In4) 3.97 -2.81 -3.18 -2.91 -3.39 0.92", "In 12 (6 O) 4.00 -180 -205 -203 -217 0.63"]}, "run_times": ["r²SCAN ground state, with core levels and field gradients, in VASP, 2 runs (180 to 181 atoms): 545 to 874 s each on 16 vCPUs (AMD EPYC, Intel Xeon).", "LAK ground state, with core levels and field gradients, in VASP (181 atoms): 811 s on 16 vCPUs (Intel Xeon).", "HSE06 ground state, with core levels and field gradients, in VASP (181 atoms): 4,754 s on 16 vCPUs (AMD EPYC)."]}